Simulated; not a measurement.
{"formula": "SrCaMg", "space_group": "I4mm", "property": "optical response and colour of a metal", "method": {"name": "r²SCAN", "program": "dft", "known_error": "In our tests on 21 metals, its reflectance near 633 nm missed the measured one by 4 percentage points in the median, but by 19 to 28 in copper, TiN and AuAl₂, and in an earlier test by 38 in VN."}, "notes": ["The spectrum is that of independent particles, without local fields or spin–orbit coupling. The free electrons' damping isn't calculated, but taken as 0.1 eV. The transitions between bands are smeared by 0.1 eV, and their lifetimes, which would smooth peaks and dips, are left out.", "A reflectance is a flat surface's at normal incidence, and the colour is that of its mirror reflection in daylight. They and ε are means over polarisations. The film is free-standing and has that mean ε, and the sunlight is AM1.5G. The sphere is far smaller than the wavelength, and a value for a range is a mean over photon energy.", "The lowest plasmon is taken as the first energy at which ε₁ rises through zero with an ε₂ under 2, or under 5 if that zero is sharp. The strongest peak of energy loss can lie far higher. Over 8 eV ε₁ often grazes zero, so the plasmon can be many eV wide, and another zero could have counted. Its energy hasn't been tested against measurement."], "structure": {"cell": {"a": 4.107, "c": 13.99}, "sites": [["Sr", "2a", 0, 0, 0], ["Ca", "2a", 0, 0, 0.2884], ["Mg", "2a", 0, 0, 0.6566]], "relaxed_in": "r²SCAN", "starting_structure": "a calculated one from the Alexandria database"}, "values": {"unscreened_plasma_energy_of_free_electrons_eV": 4.25, "polarisation_of_plasmon_and_onset": "none, as they are those of the mean ε", "lowest_plasmon_eV": 8.75, "interband_onset_eV": null, "reflectance_percent": {"450 nm": 50, "550 nm": 64, "633 nm": 73, "650 nm": 73}, "permittivity_at_633_nm": {"ε1": -8.9, "ε2": 5.5}, "interband_ε2": {"0.5 eV": 44, "0.75 eV": 27, "1 eV": 21, "1.25 eV": 17, "1.5 eV": 8.0, "2 eV": 4.8, "3 eV": 3.9, "5 eV": 2.1}, "plasmonic_quality_−ε1/ε2_at_633_nm": 1.6, "colour_CIELAB": {"L*": 85, "a*": 2, "b*": 13, "C*": 14}, "sunlight_absorbed_by_an_opaque_piece_percent": 30, "daylight_through_a_10_nm_film_percent": 59, "width_of_hyperbolic_range_eV": 0.0, "absorption_of_a_small_sphere_in_water_um2_per_um3": {"400 to 700 nm": 54, "700 to 1350 nm": 6.1}, "mean_interband_ε2_from_800_to_2500_nm": 21}, "ground_state": {"method": "r²SCAN", "program": "dft", "energy_above_hull_meV_per_atom": 41, "magnetic_order": "none"}, "notes_on_the_results": {"notes": ["The free electrons' plasma energy is 4.25 eV (4.3 across c and 4.2 along c). With the transitions between bands, the lowest plasmon lies at 8.75 eV, where the mean ε₁ rises through zero and ε₂, with the free electrons' part, is 0.24.", "Up to 8 eV, the mean ε₂ of the transitions between bands has a local peak of 2.3 at 5.5 eV. It is already over 1 at 0.3 eV, the lowest energy that is looked at, so no onset is given. A clear window, in which it stays under 1 just above the plasmon, is looked for only where the plasmon lies under 5 eV.", "At 633 nm, depending on the polarisation, it reflects 74% across c and 71% along c, a contrast of 3 points.", "Between 0.5 and 5 eV, a small sphere of it in water absorbs with its most prominent peak at 4.04 eV, where its cross-section for each volume is 190 μm² per μm³ and ε is −3.3 + 1.6i for the polarisation that absorbs most. The sphere's plasmon needs ε₁ near −3.5 and a small ε₂.", "From 5.11 eV to 5.16 eV, ε₁ is negative for one polarisation and positive for another. But to count as hyperbolic it has to be larger in size than ε₂ in both, and no such range is 0.05 eV wide. Within that stretch it comes nearest at 5.12 eV, where ε is −1.0 + 2.1i across c and 0.02 + 2.2i along c."]}, "run_times": {"this_property": ["r²SCAN single point with independent-particle optics (3 atoms, 512 k-points, 58 bands, k·p interpolation between the k-points): 34 s on 4 vCPUs (AMD EPYC)."]}}